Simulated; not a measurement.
{"formula": "GaP2O6F", "space_group": "C2/c", "property": "refractive index and optical absorption", "method": {"name": "r²SCAN by independent particles, moved to HSE06's gap, without excitons, local fields, phonons or spin–orbit coupling", "program": "dft", "known_error": "In our tests on 54 crystals with direct gaps over 1.2 eV, it missed the refractive index measured below the gap by 3% on average, while Abbe numbers were about a quarter too high, and absorption near the edge was often only half the measured."}, "notes": ["The onsets share the error of HSE06's gap. In our tests on 19 crystals other than halides to which it gave over 6 eV, HSE06 missed the measured gap, mostly an edge of absorption, by 0.65 eV on average, and was usually too narrow.", "The remaining notes are on the crystal's structure and ground state.", "The gap in r²SCAN is typically 20 to 30% too narrow, by our tests."], "values": {"refractive_index_at_long_wavelengths": 1.55, "electronic_permittivity": 2.41, "refractive_index_at_589_nm": 1.56, "refractive_index_at_589_nm_by_polarisation": {"along c": 1.54, "along b": 1.56, "perpendicular to the bc plane": 1.58}, "birefringence_at_long_wavelengths": 0.035, "birefringence_at_589_nm": 0.036, "abbe_number": 82, "onset_of_direct_absorption_at_1_per_μm_eV": 7.66, "onset_above_band_gap_eV": 0.75, "onset_of_direct_absorption_at_10_per_μm_eV": 8.25, "direct_absorption_at_589_nm_per_μm": 0, "efficiency_of_an_ideal_solar_cell_0.5_μm_thick_by_direct_absorption_percent": 0.0}, "structure": {"cell": {"a": 10.956, "b": 11.875, "c": 4.208, "beta": 111.11}, "sites": [["Ga", "4e", 0, 0.2237, 0.25], ["P", "8f", 0.2322, 0.4203, 0.5541], ["O", "8f", 0.1279, 0.1073, 0.369], ["O", "8f", 0.1324, 0.3369, 0.3649], ["O", "8f", 0.2045, 0.4575, 0.8809], ["F", "4e", 0, 0.774, 0.25]], "relaxed_in": "r²SCAN", "starting_structure": "a calculated one from the Alexandria database"}, "ground_state": {"method": "r²SCAN", "program": "dft", "energy_above_hull_meV_per_atom": 73, "magnetic_order": "none"}, "notes_on_the_results": {"notes": ["Every transition is moved up by 1.27 eV, which makes the least direct gap 7.09 eV, as in HSE06. The band gap in HSE06 is 6.90 eV, and without phonons nothing is absorbed between the two.", "The transition across r²SCAN's least direct gap, at Γ, is forbidden or nearly so: its Kane energy 2|p|²/m is under 0.01 eV. The first transition at that point whose mean Kane energy is 1 eV or more lies 1.08 eV higher.", "Direct absorption that is under 1 per μm, but can still matter in a thick piece, begins at the least direct gap of 7.09 eV.", "Some polarisation reaches 1 per μm at 7.57 eV, and at 7.97 eV all of them do, a spread of 0.40 eV. The first polarisation lies nearly perpendicular to the bc plane and the last at 4° from c, 79° apart.", "Up to 14 eV, the mean ε₂, smoothed by 0.1 eV, has peaks of 0.99 at 9.3 eV and 2.8 at 11.9 eV."]}, "run_times": {"this_property": ["HSE06 single point (20 atoms, 24 k-points): 15 s on 16 vCPUs (AMD EPYC).", "r²SCAN single point with independent-particle optics, 2 runs (20 atoms, 81 k-points): 27 s (1 k-point for the optics, 40 empty bands) and 9.4 min (61 empty bands, k·p interpolation between the k-points) on 4 vCPUs (AMD EPYC).", "Together these used 43 vCPU-minutes."]}}